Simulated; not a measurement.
{"formula": "BaSi2P2", "space_group": "P4_2mc", "property": "point defect", "of": {"defect": "interstitial H"}, "method": {"name": "r²SCAN supercell at one k-point, searched from several starting structures in PBEsol, corrected for its size, and set against HSE06's band edges", "program": "VASP 6.6.1, with our DFT code for the band edges and the permittivity, and pydefect 0.10.1 for the correction", "known_error": "Hydrogen's levels were 0.07 eV from measured ones on average in eight semiconductors; formation energies were 0.5 eV off for Schottky and Frenkel pairs, nearly all in halides, and a like calculation of neutral oxygen vacancies was 0.8 eV off."}, "notes": ["Charges from +1 to −1 were calculated, in a supercell of 60 atoms whose images lie 10.6 Å apart. There, at one mean-value k-point, away from Γ, VASP relaxed twelve defect structures with PBEsol, and then, with r²SCAN, the best at each charge that the defect held. A relaxation stops, often at its first step in the second functional, once it is predicted to gain under 4 meV more in the first or 8 meV in the second, and that gain is counted. One that runs out of steps may have up to 50 meV left. The size correction (after Kumagai and Oba) uses a static permittivity of 14.7 to 16.7 by axis.", "H₂ is taken as no richer than at 1000 K and 1 bar, and all else is at 0 K.", "Only its likeliest places were calculated, so a lower one may have been missed. Only the nearest neighbours are listed, so longer bonds may be left out."], "values": {"host_band_gap_eV": 1.34, "stable_charges": [1, -1], "transition_levels": [{"charges": "+1/-1", "above_valence_band_eV": 0.86, "below_conduction_band_eV": 0.48}], "formation_energy_with_fermi_level_at_valence_band_top_eV": {"+1": 0.74, "-1": 2.46}, "formation_energy_with_fermi_level_in_mid_gap_eV": 1.41, "growth_for_these_energies": {"favours_the_defect": "most", "chemical_potentials_from_elements_at_0_K_eV": {"H": -0.71}, "in_equilibrium_with": ["H₂ gas at 1000 K and 1 bar"]}}, "structure": {"cell": {"a": 7.509, "c": 8.347}, "sites": [["Ba", "2a", 0, 0, 0], ["Ba", "2c", 0, 0.5, 0.0302], ["Si", "4e", 0.1671, 0.5, 0.6136], ["Si", "4e", 0.3347, 0.5, 0.3704], ["P", "8f", 0.2382, 0.257, 0.7578]], "relaxed_in": "r²SCAN", "starting_structure": "a guess, made by putting other elements into another crystal's structure, and relaxing or resizing it with learned potentials"}, "ground_state": {"method": "r²SCAN", "program": "our DFT code", "energy_above_hull_meV_per_atom": 0, "magnetic_order": "none"}, "notes_on_the_results": {"notes": ["Aligned by the mean electrostatic potential, HSE06's valence-band top lies 0.26 eV below r²SCAN's, and its conduction-band bottom 0.20 eV above r²SCAN's, whose gap is 0.87 eV with the supercell's settings. Unless it is said below, a deep level stays put while those edges move, so its depth changes by that edge's shift.", "The level (+1/−1) takes more than one electron at once (negative U), and there the charge 0 lies 0.45 eV higher by a hydrogen-like estimate.", "At a charge of +1, it has 1 P at 1.42 Å. At a charge of −1, it has 1 Si at 1.61 Å.", "The remaining notes are on the crystal's structure and ground state.", "At its size, the gap in r²SCAN is typically 20 to 40% too narrow, by our tests, and can be under half the real one."]}, "run_times": {"this_property": ["Our DFT code, r²SCAN single point (20 atoms, 3×3×3 k-mesh): 17 s on 4 vCPUs (Intel Xeon).", "Our DFT code, HSE06 single point with band energies (20 atoms, 32 k-points, bands at 2 k-points): 4.5 min on 16 vCPUs (Intel Xeon).", "Our DFT code, r²SCAN single point with band energies (20 atoms, 54 k-points, bands at 4 k-points): 25 s on 4 vCPUs (Intel Xeon).", "Our DFT code, r²SCAN DFPT Γ-point phonons, permittivity and Born charges with their ground state (20 atoms, 48 k-points, further k-points of its own for the field's response): 1.7 min on 16 vCPUs (AMD EPYC).", "pydefect, finite-size charge corrections, 12 runs: 2 to 4 s each on 4 vCPUs, summing to 29 s.", "Its runs, timed or not, include those on the perfect crystal, and any on an element, but not those behind its hull of competing phases."]}}